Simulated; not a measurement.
{"formula": "AgSBr", "space_group": "C2/m", "property": "band gap", "method": {"name": "HSE06, without phonons or spin–orbit coupling", "program": "dft", "known_error": "In our tests HSE06 closed several narrow gaps, of up to 0.3 eV, and an optical one of 0.75 eV. A zero can also be false where the real crystal has a lower symmetry."}, "notes": ["The calculation keeps the crystal's symmetry, so it could miss a gap that needs orbitals or charges to order, or atoms to pair."], "values": {"band_gap_eV": 0.0}, "structure": {"cell": {"a": 13.007, "b": 3.74, "c": 6.136, "beta": 106.27}, "sites": [["Ag", "4i", 0.1786, 0, 0.2039], ["S", "4i", 0.4569, 0, 0.8404], ["Br", "4i", 0.1692, 0, 0.7046]], "relaxed_in": "r²SCAN+rVV10", "starting_structure": "a calculated one from the Alexandria database"}, "ground_state": {"method": "r²SCAN+rVV10", "program": "dft", "energy_above_hull_meV_per_atom": 53, "band_gap_eV": 0.0, "magnetic_order": "none"}, "run_times": {"this_property": ["HSE06 single point with band energies (6 atoms, 135 k-points, bands at 7 k-points): 35 s on 16 vCPUs (Intel Xeon).", "HSE06 single point (6 atoms, 135 k-points): 15 s on 16 vCPUs (Intel Xeon).", "Together these used 13 vCPU-minutes."]}}